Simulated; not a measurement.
{"formula": "La2Rh3ZnGa4", "space_group": "P-4m2", "property": "optical response and colour of a metal", "method": {"name": "r²SCAN", "program": "dft", "known_error": "In our tests on 21 metals, its reflectance near 633 nm missed the measured one by 4 percentage points in the median, but by 19 to 28 in copper, TiN and AuAl₂, and in an earlier test by 38 in VN."}, "notes": ["The spectrum is that of independent particles, without local fields or spin–orbit coupling. The free electrons' damping isn't calculated, but taken as 0.1 eV. The transitions between bands are smeared by 0.1 eV, and their lifetimes, which would smooth peaks and dips, are left out.", "A reflectance is a flat surface's at normal incidence, and the colour is that of its mirror reflection in daylight. They and ε are means over polarisations. The film is free-standing and has that mean ε, and the sunlight is AM1.5G. The sphere is far smaller than the wavelength, and a value for a range is a mean over photon energy.", "r²SCAN misplaces the f levels of La, so the transitions from or to them are unreliable.", "The lowest plasmon is taken as the first energy at which ε₁ rises through zero with an ε₂ under 2, or under 5 if that zero is sharp. The strongest peak of energy loss can lie far higher. Over 8 eV ε₁ often grazes zero, so the plasmon can be many eV wide, and another zero could have counted. Its energy hasn't been tested against measurement."], "values": {"unscreened_plasma_energy_of_free_electrons_eV": 4.12, "least_unscreened_plasma_energy_over_polarisations_eV": 2.7, "polarisation_of_plasmon_and_onset": "across c", "lowest_plasmon_eV": 13.23, "interband_onset_eV": null, "reflectance_percent": {"450 nm": 55, "550 nm": 59, "633 nm": 57, "650 nm": 57}, "permittivity_at_633_nm": {"ε1": -4.5, "ε2": 18}, "interband_ε2": {"0.5 eV": 86, "0.75 eV": 46, "1 eV": 37, "1.25 eV": 26, "1.5 eV": 17, "2 eV": 18, "3 eV": 9.0, "5 eV": 6.3}, "plasmonic_quality_−ε1/ε2_at_633_nm": 0.25, "colour_CIELAB": {"L*": 81, "a*": -2, "b*": 3, "C*": 3}, "sunlight_absorbed_by_an_opaque_piece_percent": 36, "daylight_through_a_10_nm_film_percent": 26, "width_of_hyperbolic_range_eV": 0.0, "absorption_of_a_small_sphere_in_water_um2_per_um3": {"400 to 700 nm": 21, "700 to 1350 nm": 5.6}, "mean_interband_ε2_from_800_to_2500_nm": 38}, "structure": {"cell": {"a": 4.287, "c": 10.361}, "sites": [["La", "2g", 0, 0.5, 0.2496], ["Rh", "1a", 0, 0, 0], ["Rh", "2g", 0, 0.5, 0.6271], ["Zn", "1b", 0.5, 0.5, 0], ["Ga", "1c", 0.5, 0.5, 0.5], ["Ga", "1d", 0, 0, 0.5], ["Ga", "2g", 0, 0.5, 0.8705]], "relaxed_in": "r²SCAN", "starting_structure": "a calculated one from the Alexandria database"}, "ground_state": {"method": "r²SCAN", "program": "dft", "energy_above_hull_meV_per_atom": 67, "magnetic_order": "none"}, "notes_on_the_results": {"notes": ["The free electrons' plasma energy is 4.12 eV (4.7 across c and 2.7 along c). The plasmon is given for light polarised across c, where the crystal conducts best. That polarisation's ε₁ first rises through zero at 4.26 eV, but with an ε₂ of 6.3 that is too damped to count as a plasmon. The lowest zero that is sharp, or has little loss, is the plasmon at 13.23 eV.", "For light polarised across c, the ε₂ of the transitions between bands is already over 1 at 0.3 eV, the lowest energy that is looked at, so no onset is given. A clear window, in which it stays under 1 just above the plasmon, is looked for only where the plasmon lies under 5 eV.", "At 633 nm, by axis, ε is −6.9 + 20i across c and 0.33 + 15i along c. Depending on the polarisation, it reflects 61% across c and 48% along c, a contrast of 13 points.", "The absorption of a small sphere of it in water has no strong, clear peak between 0.5 and 5 eV, but rises to 70 μm² per μm³ by 5 eV. The sphere's plasmon needs ε₁ near −3.5 and a small ε₂.", "From 4.31 eV to 4.82 eV, ε₁ is negative for one polarisation and positive for another, and that is the widest of several such stretches. But to count as hyperbolic it has to be larger in size than ε₂ in both, and no such range is 0.05 eV wide. Within that stretch it comes nearest at 4.44 eV, where ε is 0.48 + 6.6i across c and −1.1 + 8.7i along c."]}, "run_times": {"this_property": ["r²SCAN single point with independent-particle optics (10 atoms, 294 k-points, 147-point k-mesh for the optics, 169 bands, k·p interpolation between the k-points): 2.0 min on 4 vCPUs (AMD EPYC)."]}}